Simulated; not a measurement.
{"material": "amorphous SiO₂/largely crystalline HfO₂ with an oxide layer of Ti", "family": "dipole layers between amorphous silica and largely crystalline hafnia", "design": {"dopant": "Ti", "codopant": null, "share": 50}, "added_cations_1e14_per_cm2": {"Ti": 7.26}, "method": "Learned potentials made this structure. NEP89 quenched the two films, and PET-MAD relaxed them, and then, with every mass set to 25 u, melted the middle of the stack at 5000 K, held it at 3200 K for 4.5 ps, cooled it to 1400 K in 9 ps and then to 100 K, and relaxed it. r²SCAN at 500 eV (PAW, Γ point, dipole correction) then relaxed it for up to 12 steps, towards 0.12 eV/Å. Atoms tagged 0 stayed where the potentials put them, and those tagged 2 moved as one body. The undoped stacks' and crystalline oxides' values were calculated beforehand in the DFT code, with the same PAW files. A threshold shift is the vacuum step of a blank, which is the same stack with a layer of HfO₂, less this stack's.", "check_against_measurements": "This method missed its check: for six elements, differences between mean shifts were 0.32 V off, where 0.25 was allowed and predicting no change gives 0.44. That supports a large change's direction, and not its size. The other quantities are unchecked. Measured with Ti alone, in other stacks: about +0.25 V for 1 nm of its oxide (Maeng et al., Applied Physics Letters 96, 082905, 2010).", "limits": "There is no silicon channel, gate metal or fixed charge, and the layer was put at the interface by hand. The potentials have no explicit long-range electrostatics. PET-MAD's energies favour large dipoles more than r²SCAN's do, so it probably exaggerates differences between layers. The slab's free faces can set its gap. The melt's height is fixed by an assumed volume for each oxide, which the added thickness mostly repeats.", "note": "This is one small glass. Its step scatters from glass to glass by 0.6 to 1.2 V, depending on the layer, so only the mean of many is a prediction. A state's shares are as the DFT code divides it among the atoms, and another division would give other shares.", "zero_of_the_shifts": "The blank only adds HfO₂ to HfO₂, which should shift nothing, yet its vacuum step lies 0.26 ± 0.05 V from that of the stack with no layer, for an unknown cause. So the zero of these shifts is unsure by about that much, and those from the blank were mostly more negative than the measured ones. This layer's mean shift is negative from the blank and positive from the stack with no layer, so the calculation doesn't show which way it moves a threshold.", "threshold_shift_of_all_cells_V": {"mean": -0.029, "standard_error": 0.062, "cells": 127, "mean_from_the_stack_with_no_layer": 0.234}, "r2SCAN": {"vacuum_step_hafnia_less_silica_eV": -1.89, "slab_gap_eV": 3.514, "highest_filled_state_shares": {"O": 0.95, "Si": 0.0, "Hf": 0.05, "Ti": 0.0}, "lowest_empty_state_shares": {"O": 0.18, "Si": 0.01, "Hf": 0.01, "Ti": 0.81}, "threshold_shift_V": -0.006, "largest_force_left_eV_per_angstrom": 0.098, "dopants": {"Ti": {"effective_coordination_number": 4.17, "oxygen_bond_angstrom": 1.839, "share_of_its_oxygens_on_Si": 0.43, "share_of_its_oxygens_on_Hf": 0.43}}, "Si_O_Si_bridges": 41, "oxygens_on_one_Si": 14, "O_O_bonds": 0}, "structure_from_the_learned_potentials": {"cell_angstrom": [10.5, 10.5, 29.0], "elements": "O O O O Si Si O Si Si Si Si O O Si O O O O Si O O O Si O O O Si Si O Si Si Si Si O O O O Si O O O Si O Si O O O O Si O O O O O O Si Si O Si O O O O O Si O O O O Si O O Hf O O O O O O O O O O O O O O Hf O Hf O Hf O O Hf O O O O O Hf Hf O Hf O O O O O Hf O Hf Hf Hf O Hf O Hf O Hf O O O O O O Hf Hf Hf O Hf O O O Hf Hf Hf O O O O Hf Hf O O O O O O Ti O O O O Ti O O Ti Ti Ti Ti O O O O O Ti Ti", "tags": "111001101011111101001001001001000101011101111011100000110100111010100101112111121122211222112212121121212222222112221212121211122212112121121112111111111111111111111111", "positions_angstrom": [[1.312, 3.641, 10.925], [2.125, 7.777, 12.575], [8.686, 3.992, 17.87], [1.158, 9.436, 7.329], [10.282, 9.322, 8.135], [6.661, 5.708, 12.717], [3.62, 2.707, 11.444], [3.871, 9.848, 6.643], [2.808, 3.452, 14.983], [7.702, 5.45, 6.594], [3.469, 9.53, 9.805], [3.83, 6.565, 10.834], [2.398, 3.788, 13.434], [9.416, 6.595, 12.674], [0.042, 8.991, 15.259], [9.528, 5.109, 11.994], [6.388, 6.367, 6.395], [9.896, 10.386, 12.204], [8.786, 3.986, 8.988], [4.925, 8.612, 6.473], [10.238, 4.635, 9.157], [4.45, 1.598, 8.964], [5.206, 7.167, 7.156], [9.64, 7.851, 11.688], [5.641, 7.363, 8.721], [8.546, 9.056, 5.555], [2.381, 7.238, 11.099], [4.771, 2.083, 7.451], [7.656, 3.997, 5.86], [1.13, 4.862, 9.895], [1.164, 9.407, 5.717], [3.706, 4.853, 8.051], [9.131, 0.048, 5.958], [4.886, 4.924, 9.19], [3.899, 6.18, 7.116], [8.159, 3.512, 10.366], [9.299, 10.493, 7.588], [8.573, 3.785, 11.907], [5.696, 1.12, 11.193], [5.578, 5.648, 13.904], [9.624, 7.906, 7.674], [10.224, 1.277, 12.975], [1.184, 6.224, 10.737], [9.455, 9.33, 11.058], [4.919, 9.104, 10.471], [0.422, 7.996, 5.309], [3.114, 0.358, 10.659], [6.287, 6.188, 11.189], [5.198, 6.33, 9.984], [3.931, 3.467, 7.219], [6.352, 2.299, 7.319], [4.395, 0.877, 6.408], [0.125, 0.099, 5.251], [2.744, 9.601, 5.458], [6.62, 9.595, 13.074], [2.143, 2.92, 12.094], [9.46, 7.758, 6.039], [2.333, 8.434, 10.024], [7.792, 2.586, 6.665], [8.871, 6.288, 5.819], [7.207, 4.166, 12.674], [9.256, 2.463, 12.464], [7.878, 6.68, 13.203], [8.246, 1.367, 5.676], [4.25, 1.52, 10.566], [8.867, 2.793, 7.877], [1.253, 1.66, 12.584], [2.251, 5.004, 8.75], [7.91, 5.144, 8.2], [8.308, 4.238, 16.276], [3.472, 9.816, 8.231], [10.372, 9.468, 9.732], [1.744, 5.891, 18.343], [6.106, 4.335, 18.218], [1.435, 9.509, 23.746], [5.894, 7.878, 17.967], [0.402, 9.588, 19.938], [5.628, 2.498, 19.82], [5.68, 6.142, 19.855], [6.678, 6.01, 23.748], [3.132, 9.493, 19.993], [5.174, 8.338, 15.189], [1.75, 7.758, 21.929], [9.493, 9.513, 23.696], [9.489, 6.018, 23.703], [8.369, 2.514, 19.994], [2.906, 1.042, 18.27], [5.53, 0.761, 23.317], [4.28, 4.268, 21.736], [8.122, 6.014, 22.227], [5.639, 9.549, 19.822], [4.524, 7.782, 19.637], [4.28, 0.761, 21.731], [7.005, 4.263, 21.933], [7.097, 6.218, 18.326], [7.004, 0.762, 21.932], [8.435, 7.876, 18.175], [4.236, 6.021, 23.694], [8.376, 5.906, 19.942], [0.501, 2.304, 19.79], [5.534, 4.262, 23.32], [4.507, 0.789, 19.59], [7.004, 7.762, 21.935], [4.608, 4.351, 19.655], [1.753, 0.761, 21.929], [9.532, 0.762, 21.742], [9.492, 2.512, 23.698], [6.678, 9.512, 23.749], [1.75, 4.264, 21.923], [2.868, 9.51, 22.213], [4.237, 9.513, 23.686], [9.761, 0.699, 19.579], [1.884, 9.521, 18.355], [0.287, 0.76, 23.324], [9.531, 4.264, 21.744], [5.529, 7.762, 23.321], [8.332, 9.602, 20.041], [0.288, 4.261, 23.324], [0.386, 0.259, 17.637], [0.285, 7.759, 23.327], [3.159, 2.607, 20.171], [1.434, 6.007, 23.747], [8.451, 0.795, 17.966], [1.434, 2.514, 23.74], [0.018, 6.682, 13.877], [3.108, 6.004, 20.078], [7.037, 2.479, 18.3], [2.87, 6.012, 22.215], [8.12, 9.512, 22.225], [4.237, 2.513, 23.685], [9.811, 4.149, 19.608], [6.678, 2.512, 23.744], [2.364, 1.968, 15.486], [3.21, 4.169, 18.224], [8.122, 2.512, 22.223], [9.832, 7.774, 19.632], [2.869, 2.514, 22.21], [5.882, 0.779, 18.005], [0.374, 5.933, 19.838], [9.532, 7.759, 21.743], [0.856, 7.828, 18.297], [9.587, 10.446, 16.078], [7.101, 9.564, 18.341], [4.279, 7.76, 21.733], [0.122, 6.095, 16.86], [2.387, 9.904, 14.13], [9.907, 1.119, 14.557], [4.4, 3.527, 15.225], [7.607, 9.767, 16.073], [6.305, 9.922, 11.332], [7.921, 9.592, 10.598], [4.651, 5.932, 16.448], [0.806, 4.042, 18.22], [1.982, 4.57, 15.799], [6.206, 9.73, 14.823], [4.985, 0.564, 14.96], [7.436, 5.64, 16.285], [2.077, 2.679, 18.687], [3.236, 0.349, 15.373], [3.905, 7.615, 16.259], [0.436, 5.452, 15.341], [3.144, 9.527, 16.668], [2.361, 7.236, 15.339], [9.527, 4.23, 15.238], [3.254, 7.498, 18.061], [7.111, 3.145, 16.096], [1.438, 8.322, 14.195], [5.651, 4.79, 15.534]]}, "structure_after_r2SCAN": {"cell_angstrom": [10.5, 10.5, 29.0], "elements": "O O O O Si Si O Si Si Si Si O O Si O O O O Si O O O Si O O O Si Si O Si Si Si Si O O O O Si O O O Si O Si O O O O Si O O O O O O Si Si O Si O O O O O Si O O O O Si O O Hf O O O O O O O O O O O O O O Hf O Hf O Hf O O Hf O O O O O Hf Hf O Hf O O O O O Hf O Hf Hf Hf O Hf O Hf O Hf O O O O O O Hf Hf Hf O Hf O O O Hf Hf Hf O O O O Hf Hf O O O O O O Ti O O O O Ti O O Ti Ti Ti Ti O O O O O Ti Ti", "tags": "111001101011111101001001001001000101011101111011100000110100111010100101112111121122211222112212121121212222222112221212121211122212112121121112111111111111111111111111", "positions_angstrom": [[1.289, 3.559, 10.828], [2.154, 7.781, 12.603], [8.479, 4.133, 17.86], [1.158, 9.436, 7.329], [10.282, 9.322, 8.135], [6.661, 5.718, 12.689], [3.602, 2.679, 11.45], [3.871, 9.848, 6.643], [2.643, 3.563, 14.897], [7.702, 5.45, 6.594], [3.478, 9.51, 9.801], [3.88, 6.559, 10.884], [2.342, 3.872, 13.327], [9.407, 6.587, 12.605], [-0.074, 9.078, 15.226], [9.538, 5.065, 12.01], [6.388, 6.367, 6.395], [9.94, 10.319, 12.231], [8.786, 3.986, 8.988], [4.925, 8.612, 6.473], [10.22, 4.674, 9.17], [4.45, 1.598, 8.964], [5.206, 7.167, 7.156], [9.616, 7.806, 11.576], [5.641, 7.363, 8.721], [8.546, 9.056, 5.555], [2.421, 7.214, 11.136], [4.771, 2.083, 7.451], [7.656, 3.997, 5.86], [1.13, 4.851, 9.887], [1.164, 9.407, 5.717], [3.706, 4.853, 8.051], [9.131, 0.048, 5.958], [4.882, 4.92, 9.192], [3.899, 6.18, 7.116], [8.128, 3.522, 10.352], [9.299, 10.493, 7.588], [8.541, 3.766, 11.894], [5.694, 1.137, 11.189], [5.558, 5.741, 13.863], [9.624, 7.906, 7.674], [10.198, 1.261, 12.939], [1.244, 6.16, 10.808], [9.474, 9.325, 11.032], [4.94, 9.11, 10.46], [0.422, 7.996, 5.309], [3.113, 0.335, 10.656], [6.335, 6.176, 11.149], [5.213, 6.323, 9.978], [3.931, 3.467, 7.219], [6.352, 2.299, 7.319], [4.395, 0.877, 6.408], [0.125, 0.099, 5.251], [2.744, 9.601, 5.458], [6.624, 9.631, 13.043], [2.11, 2.92, 12.043], [9.46, 7.758, 6.039], [2.367, 8.388, 10.031], [7.792, 2.586, 6.665], [8.871, 6.288, 5.819], [7.186, 4.169, 12.671], [9.2, 2.402, 12.381], [7.888, 6.678, 13.17], [8.246, 1.367, 5.676], [4.24, 1.506, 10.559], [8.867, 2.793, 7.877], [1.221, 1.679, 12.578], [2.251, 5.004, 8.75], [7.91, 5.144, 8.2], [8.085, 4.492, 16.312], [3.472, 9.816, 8.231], [10.411, 9.482, 9.728], [1.434, 6.289, 18.418], [5.882, 4.653, 18.275], [1.1, 9.852, 23.746], [5.532, 8.266, 17.896], [0.111, 9.934, 19.937], [5.312, 2.815, 19.835], [5.357, 6.509, 19.819], [6.343, 6.354, 23.749], [2.821, 9.825, 19.986], [4.946, 8.62, 15.12], [1.415, 8.102, 21.93], [9.158, 9.857, 23.697], [9.155, 6.361, 23.704], [8.051, 2.852, 20.031], [2.543, 1.372, 18.319], [5.196, 1.104, 23.318], [3.945, 4.611, 21.736], [7.787, 6.358, 22.227], [5.343, 9.894, 19.824], [4.21, 8.147, 19.652], [3.945, 1.104, 21.731], [6.671, 4.606, 21.934], [6.755, 6.589, 18.277], [6.67, 1.106, 21.933], [8.108, 8.228, 18.165], [3.901, 6.364, 23.694], [8.041, 6.22, 19.877], [0.181, 2.627, 19.757], [5.199, 4.606, 23.321], [4.186, 1.119, 19.586], [6.669, 8.106, 21.936], [4.325, 4.687, 19.657], [1.418, 1.104, 21.929], [9.197, 1.106, 21.743], [9.157, 2.856, 23.698], [6.344, 9.856, 23.749], [1.416, 4.608, 21.924], [2.533, 9.854, 22.213], [3.902, 9.857, 23.686], [9.457, 1.023, 19.582], [1.615, 9.845, 18.306], [-0.047, 1.104, 23.324], [9.196, 4.608, 21.744], [5.195, 8.105, 23.322], [8.026, 9.924, 20.047], [-0.047, 4.605, 23.325], [0.066, 0.48, 17.584], [-0.05, 8.103, 23.328], [2.852, 2.973, 20.175], [1.099, 6.351, 23.748], [8.119, 1.102, 18.002], [1.1, 2.858, 23.74], [-0.011, 6.752, 13.82], [2.796, 6.346, 20.104], [6.749, 2.782, 18.34], [2.536, 6.356, 22.216], [7.785, 9.856, 22.225], [3.902, 2.856, 23.685], [9.5, 4.492, 19.627], [6.344, 2.855, 23.745], [2.276, 2.047, 15.347], [2.951, 4.517, 18.214], [7.787, 2.855, 22.224], [9.507, 8.144, 19.634], [2.534, 2.857, 22.211], [5.542, 1.118, 17.99], [0.034, 6.315, 19.878], [9.198, 8.103, 21.743], [0.521, 8.176, 18.29], [9.417, 10.501, 16.003], [6.8, 9.931, 18.324], [3.945, 8.104, 21.733], [-0.018, 6.361, 16.794], [2.27, 9.987, 14.057], [9.833, 1.173, 14.515], [4.196, 3.774, 15.266], [7.39, 10.009, 16.056], [6.324, 9.951, 11.293], [7.958, 9.66, 10.572], [4.585, 6.218, 16.478], [0.545, 4.442, 18.309], [1.704, 4.588, 15.697], [6.07, 9.932, 14.729], [4.896, 0.798, 14.763], [7.281, 5.922, 16.341], [1.787, 3.052, 18.698], [3.164, 0.462, 15.242], [3.822, 7.876, 16.346], [0.216, 5.562, 15.327], [3.004, 9.86, 16.71], [2.301, 7.45, 15.4], [9.266, 4.41, 15.24], [2.95, 7.818, 18.085], [6.815, 3.479, 16.089], [1.366, 8.395, 14.168], [5.49, 4.978, 15.526]]}, "run_times": ["melt and quench of 2 cells with the learned potential PET-MAD, 64 runs (168 atoms): 2,288 to 5,323 s each on 4 vCPUs (AMD EPYC, Intel Xeon).", "r²SCAN relaxation, 128 runs (168 atoms): 71 to 881 s each on 16 vCPUs (AMD EPYC, Intel Xeon).", "HSE06 single point, 4 runs (168 atoms): 429 to 846 s each on 16 vCPUs (AMD EPYC, Intel Xeon)."]}